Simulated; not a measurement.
{"formula": "TlPb2NpO8", "space_group": "Cmmm", "property": "electric field gradients and quadrupole couplings", "method": {"name": "r²SCAN", "program": "dft", "known_error": "In our tests on 74 crystals, none a known magnet or with a U, 83 quadrupole couplings lay typically 10% from the measured ones, but small ones can be far off, and in four salts with nearly degenerate d orbitals Fe's Mössbauer splittings were mostly 1.6 to 3 times too large."}, "notes": ["The gradients are for atoms at rest. Vzz is the tensor's principal value of largest size. A coupling is the size of eQVzz/h, for the isotope's tabulated quadrupole moment Q (Stone, IAEA, INDC(NDS)-0833, 2021). A site's number counts its element's sites in the structure's order.", "Spin–orbit coupling is left out, which can move the gradients at and beside Tl, Pb and Np. In our tests it moved some heavy elements' by next to nothing, and Bi's in Bi₂Se₃ by over half.", "We haven't compared a gradient at Tl and Pb with measurement, so the known error doesn't cover it.", "The gradients are those of the magnetic state, whose order, uneven filling of the orbitals or slight distortion can give a site a gradient or an asymmetry that the structure's symmetry forbids. Where it makes a site's atoms differ, the largest is given. An NQR line leaves out the hyperfine field of that order, which would split it.", "The remaining notes are on the crystal's structure and ground state.", "A partly filled 5f shell has several states in r²SCAN, and a calculation can end in one that is up to 0.1 eV per atom above the lowest, with another gap and another ranking of the magnetic orders.", "The ground state's moments on neptunium are the spins alone, without the orbital moments that spin–orbit coupling brings. The real moments on neptunium, and their order, may be quite different, or they may vanish.", "r²SCAN can give a metal moments that are too large, or that the real one lacks, and can choose the wrong order."], "caution": "Some of these results are doubtful; see the notes after them.", "structure": {"cell": {"a": 7.063, "b": 7.224, "c": 6.935}, "sites": [["Tl", "2a", 0, 0, 0], ["Pb", "4l", 0, 0.5, 0.2502], ["Np", "2d", 0, 0, 0.5], ["O", "4g", 0.3043, 0, 0], ["O", "4h", 0.3003, 0, 0.5], ["O", "8n", 0, 0.1915, 0.2807]], "relaxed_in": "r²SCAN", "starting_structure": "a calculated one from the Alexandria database"}, "values": {"sites": {"Tl": {"Vzz_1e21_V_per_m2": -28.9, "asymmetry": 0.61}, "Pb": {"Vzz_1e21_V_per_m2": -13.2, "asymmetry": 0.52}, "Np": {"Vzz_1e21_V_per_m2": null}, "O1": {"Vzz_1e21_V_per_m2": -14.1, "asymmetry": 0.1, "Vzz_axis": "along b", "isotope": "17O", "quadrupole_coupling_size_MHz": 8.75, "highest_NQR_line_MHz": 2.62}, "O2": {"Vzz_1e21_V_per_m2": -8.57, "asymmetry": 0.34, "Vzz_axis": "along b", "isotope": "17O", "quadrupole_coupling_size_MHz": 5.3, "highest_NQR_line_MHz": 1.56}, "O3": {"Vzz_1e21_V_per_m2": 6.29, "asymmetry": 0.89, "Vzz_axis": "towards a neighbouring Pb", "isotope": "17O", "quadrupole_coupling_size_MHz": 3.89, "highest_NQR_line_MHz": 1.05}}}, "ground_state": {"method": "r²SCAN", "program": "dft", "energy_above_hull_meV_per_atom": 72, "magnetic_order": "ferromagnetic"}, "notes_on_the_results": {"notes": ["In 10²¹ V/m², Vzz comes out as −16.1 (asymmetry 0.52) at Np. That isn't given as a value, since the f shell may be partly filled, and this calculation can't be relied on for which of its orbitals are filled.", "By Löwdin's projections, O1's p orbital along the axis of Vzz holds 1.87 electrons, and the two across it 1.51 each on average; O2's p orbital along the axis of Vzz holds 1.76 electrons, and the two across it 1.54 each on average; O3's p orbital along the axis of Vzz holds 1.48 electrons, and the two across it 1.65 each on average. These counts move charge from anions to cations, so they compare only between sites with like neighbours, and to about 0.03 electron. In our tests such counts followed large changes of a gradient, but not always those of about 10%.", "At Tl and Pb, a coarser mesh of k-points may change the gradient by up to a quarter, or by 0.04 × 10²¹ V/m² where it is small.", "Where the asymmetry is near 1, Vzz's sign and axis say little.", "The remaining notes are on the crystal's structure and ground state.", "r²SCAN puts the filled 5f levels of neptunium too high and the empty ones too low, which can close a gap, and then makes its magnetic order unreliable. Such salts are usually insulators, so the real crystal may well have a gap."]}, "run_times": {"this_property": ["r²SCAN single point with electric field gradients, 2 runs (12 atoms, spin-polarised): 37 s (500 k-points) and 78 s (1,134 k-points) on 16 vCPUs (Intel Xeon).", "r²SCAN single point (12 atoms, 490 k-points, spin-polarised): 60 s on 16 vCPUs (Intel Xeon).", "Together these used 47 vCPU-minutes."]}}